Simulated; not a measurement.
{"formula": "CsHF3", "space_group": "P2_1/c", "property": "relaxed structure and formation energy", "method": {"name": "r²SCAN", "program": "dft", "known_error": "On oxides and halides in our tests, it missed measured formation enthalpies by 0.07 eV per atom and volumes by 1% on average. Its competing phases and elements may have used any of our builds. Put on one zero, their energies agreed within 0.13 meV per atom in nine of ten, but about one magnetic run in fifty ended in another state."}, "notes": ["The hull is built from a list of measured and predicted phases of these elements, in the same method. Most of those were relaxed by a learned potential and then loosely by DFT, which in a few left the potential's cell as it was.", "The formation energy leaves out zero-point energy, which matters with so much hydrogen.", "A label such as F1 counts that element's sites, in the structure's order.", "The formation energy is relative to bcc Cs, H₂ molecules and F₂ molecules.", "Our list of phases has no other structure of this formula, so none was compared.", "The gap of a halide in r²SCAN is typically 25 to 35% too narrow, by our tests."], "structure": {"cell": {"a": 5.436, "b": 7.286, "c": 10.335, "beta": 111.4}, "sites": [["Cs", "4e", 0.2214, 0.2296, 0.1418], ["H", "4e", 0.195, 0.7218, 0.1483], ["F", "4e", 0.0955, 0.6254, 0.1884], ["F", "4e", 0.3084, 0.6679, 0.5994], ["F", "4e", 0.4509, 0.5855, 0.0243]], "relaxed_in": "r²SCAN", "before_relaxation": {"source": "a calculated one from the Alexandria database", "space_group": "P2_1/c", "cell": {"a": 6, "b": 7.078, "c": 10.089, "beta": 110.18}, "sites": [["Cs", "4e", 0.22, 0.244, 0.1473], ["H", "4e", 0.1911, 0.7359, 0.1445], ["F", "4e", 0.0685, 0.6494, 0.1738], ["F", "4e", 0.325, 0.6628, 0.6046], ["F", "4e", 0.4537, 0.5932, 0.0271]]}}, "values": {"formation_energy_eV_per_atom": -1.934, "energy_above_hull_meV_per_atom": 20, "cohesive_energy_eV_per_atom": 3.06, "band_gap_eV": 2.73, "gap_is_direct": false, "least_direct_gap_eV": 2.75, "density_g_per_cm3": 3.33, "volume_Å3_per_atom": 19.06, "magnetic_order": "none", "dimensions_of_bonding": 3, "is_polar": false, "nearest_neighbours_Å": {"H–F": 1.06, "F–F": 1.51, "Cs–F": 2.97}, "neighbours": {"Cs": "10 F at 2.97 to 3.56 Å [1 more F at 3.68 Å]", "H": "2 F at 1.06 and 1.23 Å (179° apart)", "F1": "1 H at 1.06 Å and 4 Cs at 2.97 to 3.56 Å", "F2": "1 H at 1.23 Å and 3 Cs (1 at 2.99, 1 at 3.04 and 1 at 3.08 Å)", "F3": "1 F at 1.51 Å and 3 Cs (1 at 3.19, 1 at 3.30 and 1 at 3.42 Å)"}, "lowest_mixture_of_other_formulas": [{"formula": "CsH2F3", "space_group": "P2_12_12_1", "share_of_atoms": 0.6, "formation_energy_eV_per_atom": -2.204, "structure_is_from": "the Materials Project"}, {"formula": "CsF3", "space_group": "R-3m", "share_of_atoms": 0.4, "formation_energy_eV_per_atom": -1.58, "structure_is_from": "our own calculations"}], "energy_above_that_mixture_meV_per_atom": 20}, "notes_on_the_results": {"notes": ["DFT reaches this structure both by itself and after a learned potential has taken the relaxation's first steps. No distortion of lower symmetry was looked for, except any that an order of spins or orbitals brings, so the crystal may be unstable against one.", "No moments survive from a start with parallel spins.", "The band gap is indirect, from the zone-boundary point k = (0.5, 0.5, 0) to the zone-boundary point k = (0.5, 0, 0). The least direct gap lies at the zone-boundary point k = (0.5, 0.5, 0). Here k is in the reciprocal axes of the conventional cell."]}, "run_times": {"relaxation_and_ground_state": ["The learned potential PET-MAD, first guess at the structure, which DFT may not use (20 atoms): 15 s on 4 vCPUs (Intel Xeon).", "r²SCAN single point, 2 runs (20 atoms, spin-polarised): 29 s (30 k-points) and 32 s (24 k-points) on 4 vCPUs (Intel Xeon).", "r²SCAN single point (20 atoms, 108 k-points): 4 s on 16 vCPUs (AMD EPYC).", "r²SCAN relaxation, 3 runs (20 atoms): from 6 s (16 k-points, 2 steps) to 19 s (30 k-points, 11 steps) on 16 vCPUs (Intel Xeon), summing to 41 s.", "r²SCAN single point with band energies, 2 runs (20 atoms, 30 k-points): 11 s (bands at 22 k-points) and 17 s (bands at 78 k-points) on 16 vCPUs (Intel Xeon).", "Together these used 25 vCPU-minutes."]}}